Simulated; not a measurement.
{"formula": "C11H17N5S2", "space_group": "P-1", "property": "refractive index and optical absorption", "method": {"name": "r²SCAN+rVV10 by independent particles, moved to HSE06's gap, without excitons, local fields, phonons or spin–orbit coupling", "program": "dft", "known_error": "In our tests on three crystals of molecules or rare-gas atoms the refractive index was 6 to 9% too high, partly because their relaxed cells are denser than the measured ones."}, "notes": ["Local fields, which are strong in a molecule or a molecular ion, would lower the index most along its bonds, and can halve the birefringence.", "The onsets rest on HSE06's gap, which is too narrow in such crystals, and leave out excitons, which lower a real edge and so take back much of that error, or reverse it. In our two tests, that gap lay 0.3 and 0.4 eV above the measured edge of absorption.", "The remaining notes are on the crystal's structure and ground state.", "In a crystal of molecules, the gap in r²SCAN+rVV10 was typically 35 to 45% narrower than by G₀W₀ in our tests."], "structure": {"cell": {"a": 7.833, "b": 8.142, "c": 11.668, "alpha": 86.84, "beta": 77.69, "gamma": 65.51}, "sites": [["C", "2i", 0.1149, 0.1334, 0.1319], ["C", "2i", 0.1225, 0.5034, 0.1888], ["C", "2i", 0.125, 0.2815, 0.0493], ["C", "2i", 0.1547, 0.6752, 0.18], ["C", "2i", 0.2172, 0.9095, 0.4066], ["C", "2i", 0.2456, 0.4611, 0.5159], ["C", "2i", 0.2551, 0.2751, 0.5288], ["C", "2i", 0.288, 0.0016, 0.588], ["C", "2i", 0.2981, 0.1595, 0.6216], ["C", "2i", 0.3644, 0.7816, 0.7307], ["C", "2i", 0.3668, 0.6082, 0.7628], ["H", "2i", 0.0298, 0.4643, 0.8031], ["H", "2i", -0.02, 0.38, 0.0458], ["H", "2i", 0.0511, 0.1875, 0.222], ["H", "2i", 0.026, 0.0743, 0.1055], ["H", "2i", 0.0691, 0.7623, 0.2576], ["H", "2i", 0.1097, 0.7484, 0.1028], ["H", "2i", 0.191, 0.8063, 0.461], ["H", "2i", 0.1209, 0.5586, 0.5755], ["H", "2i", 0.1645, 0.4293, 0.2669], ["H", "2i", 0.096, 0.985, 0.3658], ["H", "2i", 0.1984, 0.2262, 0.9604], ["H", "2i", 0.2348, 0.5033, 0.4264], ["H", "2i", 0.2569, 0.0254, 0.1302], ["H", "2i", 0.3047, 0.648, 0.174], ["H", "2i", 0.3296, 0.1878, 0.7017], ["H", "2i", 0.3464, 0.846, 0.3384], ["H", "2i", 0.3731, 0.4676, 0.535], ["N", "2i", 0.2203, 0.1963, 0.4433], ["N", "2i", 0.2239, 0.3837, 0.0836], ["N", "2i", 0.2388, 0.0333, 0.4803], ["N", "2i", 0.309, 0.8396, 0.6342], ["N", "2i", 0.3627, 0.4696, 0.7859], ["S", "2i", 0.4229, 0.8968, 0.8298], ["S", "2i", 0.4589, 0.2992, 0.0476]], "relaxed_in": "r²SCAN+rVV10", "starting_structure": "a measured one from the Crystallography Open Database"}, "values": {"refractive_index_at_long_wavelengths": 1.85, "electronic_permittivity": 3.45, "refractive_index_at_589_nm": 1.94, "refractive_index_at_589_nm_by_polarisation": {"at 44° from a": 1.65, "at 32° from b": 1.85, "at 41° from c": 2.33}, "birefringence_at_long_wavelengths": 0.495, "birefringence_at_589_nm": 0.687, "abbe_number": 8.8, "onset_of_direct_absorption_at_1_per_μm_eV": 3.17, "onset_above_band_gap_eV": 0.04, "onset_of_direct_absorption_at_10_per_μm_eV": 3.21, "direct_absorption_at_589_nm_per_μm": 0, "efficiency_of_an_ideal_solar_cell_0.5_μm_thick_by_direct_absorption_percent": 3.0}, "ground_state": {"method": "r²SCAN+rVV10", "program": "dft", "energy_above_hull_meV_per_atom": 237, "magnetic_order": "none"}, "notes_on_the_results": {"notes": ["Every transition is moved up by 0.75 eV, which makes the least direct gap 3.17 eV, as in HSE06. The band gap in HSE06 is 3.12 eV, and without phonons nothing is absorbed between the two.", "The transition across r²SCAN+rVV10's least direct gap, at Γ, is forbidden or nearly so: its Kane energy 2|p|²/m is under 0.01 eV. The first transition at that point whose mean Kane energy is 1 eV or more lies 0.11 eV higher. But absorption is strong just above that gap, so the transition across the least direct gap doesn't describe the edge.", "Some polarisation reaches 1 per μm at 3.17 eV, and at 3.82 eV all of them do, a spread of 0.65 eV. The first polarisation lies at 35° from c and the last at 35° from a, 83° apart.", "Up to 10 eV, the mean ε₂, smoothed by 0.1 eV, has peaks of 5.6 at 3.3 eV, 2.2 at 4.9 eV, 2.6 at 7.6 eV and 2.2 at 8.7 eV.", "The mean indices, the absorption, its onsets and the efficiency are from n and k averaged over the three principal polarisations, whose permittivities are the eigenvalues of the complex tensor. The electronic permittivity is the mean of those eigenvalues in the static limit, and so needn't be the mean index squared.", "Sunlight (AM1.5G) offers 1.3 mA/cm² above the band gap of 3.12 eV, of which a film 500 nm thick on a mirror, with no reflection at its front, absorbs 1.2. With only the radiative loss of a perfect absorber with that gap, a film's efficiency would be 3.0%."]}, "run_times": {"this_property": ["HSE06 single point with band energies (70 atoms, 18 k-points, bands at 7 k-points): 31 s on 32 vCPUs (AMD EPYC).", "r²SCAN+rVV10 single point with independent-particle optics (70 atoms, 32 k-points, 16-point k-mesh for the optics, 262 bands, k·p interpolation between the k-points): 41 s on 16 vCPUs (AMD EPYC).", "r²SCAN+rVV10 single point with independent-particle optics (70 atoms, 32 k-points, 1 k-point for the optics, 90 empty bands): 40 s on 16 vCPUs (AMD EPYC).", "Together these used 38 vCPU-minutes."]}}